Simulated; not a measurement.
{"material": "amorphous Co₆₇B₃₃", "nominal_atomic_percent": {"B": 33.0, "Co": 67.0}, "how_its_cells_were_made": "The learned potential PET-OMat-S 1.0 cooled 4 melts of about 100 atoms (starting temperature 2400 to 2600 K) at 67 to 71 K/ps, with its pressure corrected to DFT's, to 45% of their starting temperature, and then to 300 K in a few ps. VASP, in r²SCAN at one k-point, with collinear spin from a ferromagnetic start, then relaxed each glass's atoms and volume at 0 K. So fast a quench leaves more disorder than a real glass has, and the composition may really crystallise or unmix.", "cell": "Number 1 of 4. One cell's values scatter about the glass's.", "atoms_in_the_cell": {"B": 33, "Co": 67}, "structure": {"method": "A learned potential's quench, relaxed in r²SCAN by VASP.", "cubic_cell_side_angstrom": 9.671, "positions_angstrom": {"B": [[3.41, 4.21, 0.31], [3.78, 6.59, 7.21], [3.38, 6.66, 4.17], [7.55, 9.31, 2.59], [6.13, 9.51, 8.71], [9.05, 5.11, 4.7], [5.57, 0.05, 5.59], [6.43, 1.69, 9.36], [2.95, 9.2, 9.09], [0.95, 8.32, 6.71], [8.57, 0.9, 6.68], [5.02, 5.08, 9.64], [3.36, 9.16, 1.14], [1.57, 6.41, 1.51], [0.15, 1.34, 9.6], [7.91, 6.03, 8.87], [7.7, 7.98, 1.33], [1.26, 6.42, 9.31], [7.29, 2.63, 3.7], [8.04, 7.64, 5.99], [4.87, 9.3, 1.97], [1.21, 2.06, 3.62], [3.81, 9.47, 5.93], [4.44, 2.4, 2.83], [7.93, 6.44, 2.36], [8.88, 8.77, 7.35], [1.43, 3.78, 2.74], [1.45, 3.93, 8.04], [6.03, 5.23, 5.29], [4.86, 6.3, 1.48], [3.97, 2.54, 7.5], [0.92, 0.58, 6.62], [8.21, 2.79, 2.17]], "Co": [[9.19, 9.49, 1.11], [0.38, 2.15, 7.84], [2.93, 3.1, 4.09], [4.59, 8.59, 7.65], [8.08, 0.63, 8.59], [1.96, 0.87, 0.67], [7.05, 8.81, 4.51], [5.52, 7.2, 5.81], [5.57, 6.3, 8.13], [1.07, 0.08, 2.91], [6.72, 6.11, 0.83], [1.66, 8.19, 0.79], [1.64, 5.02, 4.73], [0.04, 4.16, 6.34], [2.9, 2.85, 1.65], [1.62, 7.55, 3.59], [9.36, 3.46, 3.66], [6.88, 4.3, 8.9], [0.43, 2.26, 1.73], [0.76, 9.43, 8.49], [6.63, 0.08, 0.97], [8.97, 8.02, 3.14], [7.64, 5.78, 6.84], [6.99, 1.56, 5.41], [2.36, 3.1, 6.39], [7.79, 2.82, 7.34], [5.43, 3.46, 4.16], [3.59, 7.57, 2.27], [6.32, 2.47, 1.66], [2.85, 0.71, 7.42], [4.94, 3.04, 9.26], [5.08, 7.99, 0.27], [7.46, 7.97, 8.95], [9.25, 6.79, 0.73], [8.62, 4.52, 1.17], [4.42, 8.68, 4.19], [9.36, 9.2, 5.3], [4.45, 0.75, 0.0], [8.26, 2.56, 0.12], [4.88, 4.28, 1.85], [2.55, 2.66, 8.95], [3.91, 5.19, 5.57], [4.33, 1.73, 5.44], [7.02, 9.13, 6.81], [9.54, 7.01, 7.92], [5.59, 3.71, 6.72], [5.87, 0.92, 3.32], [0.19, 5.73, 2.9], [0.04, 1.96, 5.42], [9.36, 4.66, 8.6], [3.7, 4.65, 7.96], [1.75, 5.64, 7.05], [3.36, 0.74, 2.77], [5.13, 5.92, 3.56], [2.14, 0.74, 4.96], [5.59, 1.34, 7.48], [0.16, 6.78, 5.47], [2.81, 5.28, 2.63], [8.59, 1.08, 3.38], [1.36, 4.52, 0.69], [6.14, 7.79, 2.58], [2.29, 7.67, 8.11], [3.24, 6.2, 0.21], [7.18, 4.59, 2.93], [7.56, 3.94, 5.27], [7.52, 6.39, 4.44], [2.78, 7.69, 5.77]]}}, "density": {"method": "The volume that VASP's r²SCAN gave after the learned potential's quench.", "known_error": "Against 31 measured amorphous metals it was 3% high on average, and its root-mean-square error in a change was 9%.", "g_per_cm3": 7.9}}